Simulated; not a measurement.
{"formula": "SrCu2Zn2", "space_group": "C2/c", "property": "electric field gradients and quadrupole couplings", "method": {"name": "r²SCAN", "program": "dft", "known_error": "In our tests on 74 crystals, 83 quadrupole couplings of various elements lay typically 10% from the measured ones, and within 25% four times in five, though small ones can be far off."}, "notes": ["The gradients are for atoms at rest. Vzz is the tensor's principal value of largest size. A coupling is the size of eQVzz/h, for the isotope's tabulated quadrupole moment Q (Stone, IAEA, INDC(NDS)-0833, 2021)."], "caution": "Some of these results are doubtful; see the notes after them.", "values": {"sites": {"Sr": {"Vzz_1e21_V_per_m2": 3.74, "asymmetry": 0.98, "isotope": "87Sr", "quadrupole_coupling_size_MHz": 27.6, "highest_NQR_line_MHz": 4.22}, "Cu": {"Vzz_1e21_V_per_m2": 4.6, "asymmetry": 0.2, "Vzz_axis": "at 69° to its shortest bond (to Zn)", "isotope": "63Cu", "quadrupole_coupling_size_MHz": 24.5, "highest_NQR_line_MHz": 12.3}, "Zn": {"Vzz_1e21_V_per_m2": 6.05, "asymmetry": 0.96, "isotope": "67Zn", "quadrupole_coupling_size_MHz": 17.9, "highest_NQR_line_MHz": 4.76}}}, "structure": {"cell": {"a": 11.216, "b": 5.783, "c": 7.649, "beta": 128.13}, "sites": [["Sr", "4e", 0, 0.119, 0.25], ["Cu", "8f", 0.0771, 0.3916, 0.9635], ["Zn", "8f", 0.2027, 0.3468, 0.7871]], "relaxed_in": "r²SCAN", "starting_structure": "a calculated one from the Alexandria database"}, "ground_state": {"method": "r²SCAN", "program": "dft", "energy_above_hull_meV_per_atom": 54, "magnetic_order": "none"}, "notes_on_the_results": {"notes": ["By Löwdin's projections, Cu's d orbitals hold 9.80 electrons, and dxy + dx²−y² − (dxz + dyz)/2 − dz² is −0.01, with z along the axis of Vzz. These counts move charge from anions to cations, so they compare only between sites with like neighbours, and to about 0.03 electron. A positive imbalance makes Vzz more positive, but uneven p orbitals, which aren't counted, often outweigh it.", "At Sr and Zn, a coarser mesh of k-points may change the gradient by up to a quarter, or by 0.04 × 10²¹ V/m² where it is small.", "Where the asymmetry is near 1, Vzz's sign and axis say little."]}, "run_times": {"this_property": ["r²SCAN single point with electric field gradients, 2 runs (10 atoms): 26 s (1,008 k-points) and 45 s (2,156 k-points) on 16 vCPUs (AMD EPYC).", "r²SCAN single point (10 atoms, 480 k-points): 20 s on 16 vCPUs (AMD EPYC).", "Together these used 24 vCPU-minutes."]}}